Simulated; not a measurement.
{"formula": "YNb2Ir2", "space_group": "I4/mmm", "property": "Mössbauer parameters", "of": {"nucleus": "193Ir"}, "method": {"name": "r²SCAN", "program": "dft", "known_error": "These runs use's own PAW data, which differ from the ground state's."}, "notes": ["Spin–orbit coupling is left out, which can move the gradients at and beside Ir. In our tests it moved some heavy elements' by next to nothing, and Bi's in Bi₂Se₃ by over half."], "structure": {"cell": {"a": 4.425, "c": 10.454}, "sites": [["Y", "2a", 0, 0, 0], ["Nb", "4d", 0, 0.5, 0.25], ["Ir", "4e", 0, 0, 0.3754]], "relaxed_in": "r²SCAN", "starting_structure": "a calculated one from the Alexandria database"}, "values": {"sites": {"Ir": {"isomer_shift_mm_per_s": 2.77, "quadrupole_splitting_mm_per_s": -3.01, "Vzz_1e21_V_per_m2": -19.5, "asymmetry": 0, "Vzz_axis": "along c (towards a neighbouring Ir)"}}}, "ground_state": {"method": "r²SCAN", "program": "dft", "energy_above_hull_meV_per_atom": 69, "magnetic_order": "none"}, "notes_on_the_results": {"notes": ["The parameters are for atoms at rest. Velocities are for the γ ray of 73 keV. The splitting has the sign of eQVzz, for the ground level's tabulated quadrupole moment Q of +751 mb (Stone, IAEA, INDC(NDS)-0833, 2021).", "By Löwdin's projections in the DFT code, Ir's d orbitals hold 7.85 electrons, and dxy + dx²−y² − (dxz + dyz)/2 − dz² is −0.03, with z along the axis of Vzz. These counts move charge from anions to cations, so they compare only between sites with like neighbours, and to about 0.03 electron. A positive imbalance makes Vzz more positive, but uneven p orbitals, which aren't counted, often outweigh it.", "The isomer shift is against Ir metal, from the density at the nucleus by a straight line that is fitted to the measured shifts of 7 sites. So few sites make the known error itself unsure, and five of them are complex ions, which we calculated in salts of our own choice."]}, "run_times": {"this_property": ["r²SCAN single point with electric field gradients (5 atoms, 4,000 k-points): 78 s on 4 vCPUs (Intel Xeon).", "r²SCAN single point with electric field gradients on a coarser k-mesh as a check (5 atoms, 1,944 k-points): 10 s on 4 vCPUs (Intel Xeon).", "r²SCAN single point (5 atoms, 864 k-points): 24 s on 4 vCPUs (Intel Xeon).", "Together these used 7.5 vCPU-minutes."]}}